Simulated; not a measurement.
{"material": "Na(110) on YB₆(111) (calcium hexaboride structure)", "family": "metal films on borides", "design": {"metal": "Na(110)", "substrate": "YB6(111)"}, "interface": "Na(110) on YB₆(111) (calcium hexaboride structure)", "metal_structure": "bcc", "model": "A clean film on a clean face, at 0 K. It is strained to a common cell with at least six of its atoms to a layer, and never to a smaller one or a multiple of that, even where the two lattices match, so it usually meets the face at many different sites. The work of adhesion is the work to part them, or twice the metal's surface energy if that is less. The contact angle follows from it by the Young–Dupré equation.", "method": "r²SCAN+rVV10 with PAW at 450 eV, in the DFT code. The learned potential PET-MAD searched for the face's reconstruction and the film's placing, and DFT relaxed the lowest that it found, with the ceramic's lower half held and the film's outer layers rigid. There is no dipole correction. Each material's crystal and surface energy, and an insulator's band edges, were calculated once beforehand, and aren't among this design's timed runs.", "check_against_measurements": {"summary": "The work of adhesion was compared with published wetting, mostly read at second hand (Samsonov 1973, Passerone 2006 and 2007, and others). Nearly all is of liquid drops, whose works were divided by 0.78, the median ratio of the liquids' measured tensions to the calculated surface energies. On 18 pairs, changes were 1.21 J/m² off, against 1.36 for predicting none. All 18 were calculated to wet fully, though 13 were measured at over 90°, perhaps on oxidised faces. Each value is then twice the metal's surface energy, whatever the substrate. With one disputed pair, Cu on TiB₂, the method is no better than predicting no change. The height is unchecked. Those pairs are all on TiB₂, ZrB₂ and HfB₂, so the other borides are unchecked, as are films of Sb, Bi and compounds.", "properties": {"work of adhesion": {"bar": "missed, with an error in a change of 1.21 J/m² where at most 0.45 was allowed, and 55% of signs right where 80% were needed", "least_change_taken_as_resolved": "1.3 J/m²"}}}, "work_of_adhesion_J_per_m2": 0.53, "work_to_part_J_per_m2": 0.82, "work_to_part_before_sides_relax_J_per_m2": 0.92, "work_to_part_by_PET_MAD_J_per_m2": 0.67, "given_back_as_sides_relax_J_per_m2": {"film": 0.07, "ceramic": 0.03}, "contact_angle_degrees": 0, "metal_surface_energy_J_per_m2": 0.26, "ceramic_surface_energy_mean_of_both_faces_J_per_m2": 1.6, "first_layer_above_highest_ceramic_atom_angstrom": 2.29, "first_layer_to_nearest_ceramic_atom": {"Na–B": {"least_angstrom": 2.63, "mean_angstrom": 2.93, "film_atoms": 7, "film_atoms_near_the_least": 6, "near_means_within_angstrom": 0.35}, "Na–Y": {"least_angstrom": 3.4, "mean_angstrom": 3.94, "film_atoms": 7, "film_atoms_near_the_least": 3, "near_means_within_angstrom": 0.35}}, "in_the_top_angstrom_of_a_cell_of_the_bare_face": "6 B and 1 Y", "area_angstrom2": 86.7, "film_principal_strains": [0.0186, -0.0297], "angle_as_laid_between_film_shortest_in_plane_bond_and_face_shortest_repeat_degrees": 23.4, "k_mesh": [5, 2, 1], "crystals": ["YB₆ is indexed in Pm-3m, with a = 4.084 Å, as DFT relaxed it. It started from the Materials Project's entry mp-2203, which PET-MAD relaxed first."], "structure_relaxed_by_PET_MAD": {"cell_angstrom": [[5.776, 0.0, 0.0], [2.888, 15.007, 0.0], [0.0, 0.0, 30.131]], "elements": ["B", "B", "B", "B", "B", "B", "B", "B", "B", "Y", "Y", "Y", "B", "B", "B", "B", "B", "B", "B", "B", "B", "B", "B", "B", "B", "B", "B", "B", "B", "B", "Y", "Y", "Y", "B", "B", "B", "B", "B", "B", "B", "B", "B", "B", "B", "B", "B", "B", "B", "B", "B", "B", "Y", "Y", "Y", "B", "B", "B", "B", "B", "B", "B", "B", "B", "B", "B", "B", "B", "B", "B", "B", "B", "B", "Y", "Y", "Y", "B", "B", "B", "B", "B", "B", "B", "B", "B", "Na", "Na", "Na", "Na", "Na", "Na", "Na", "Na", "Na", "Na", "Na", "Na", "Na", "Na", "Na", "Na", "Na", "Na", "Na", "Na", "Na", "Na", "Na", "Na", "Na", "Na", "Na", "Na"], "positions_angstrom": [[3.692, 4.54, 5.501], [6.58, 9.542, 5.501], [3.692, 14.544, 5.501], [2.086, 4.538, 5.502], [4.974, 9.541, 5.502], [7.862, 14.543, 5.502], [5.777, 0.928, 5.5], [2.888, 5.93, 5.5], [5.777, 10.932, 5.5], [2.886, 1.671, 6.113], [5.774, 6.673, 6.113], [2.886, 11.676, 6.113], [4.915, 3.833, 6.274], [2.027, 8.835, 6.274], [4.915, 13.837, 6.274], [0.862, 3.832, 6.275], [3.75, 8.835, 6.275], [6.638, 13.837, 6.275], [5.776, 2.34, 6.273], [2.888, 7.342, 6.273], [5.776, 12.345, 6.273], [0.869, 2.832, 7.724], [3.757, 7.835, 7.724], [6.645, 12.837, 7.724], [4.907, 2.833, 7.724], [2.018, 7.835, 7.724], [4.907, 12.837, 7.724], [5.776, 4.338, 7.724], [2.888, 9.341, 7.724], [5.776, 14.343, 7.724], [5.776, 0.007, 8.303], [2.888, 5.01, 8.303], [5.776, 10.012, 8.303], [2.018, 2.17, 8.683], [4.906, 7.172, 8.683], [7.794, 12.174, 8.683], [3.758, 2.17, 8.683], [6.646, 7.172, 8.683], [3.758, 12.174, 8.683], [2.888, 0.663, 8.683], [5.776, 5.665, 8.683], [2.888, 10.667, 8.683], [3.768, 1.16, 10.101], [6.651, 6.172, 10.1], [3.768, 11.164, 10.085], [2.014, 1.158, 10.101], [4.899, 6.17, 10.098], [7.789, 11.161, 10.087], [2.888, 2.684, 10.095], [5.774, 7.689, 10.088], [2.889, 12.675, 10.101], [5.789, 3.403, 10.647], [2.872, 8.293, 10.65], [5.794, 13.38, 10.701], [4.915, 0.484, 11.049], [2.02, 5.516, 11.048], [4.916, 10.511, 11.031], [0.868, 0.484, 11.048], [3.751, 5.513, 11.045], [6.639, 10.506, 11.031], [2.885, 4.016, 11.035], [5.774, 9.013, 11.028], [2.892, 13.99, 11.061], [3.753, 4.518, 12.491], [6.632, 9.506, 12.484], [3.753, 14.502, 12.51], [2.02, 4.52, 12.491], [4.918, 9.512, 12.48], [7.816, 14.501, 12.511], [5.781, 0.98, 12.489], [2.886, 6.003, 12.502], [5.777, 11.01, 12.484], [2.886, 1.782, 12.703], [5.74, 6.749, 12.691], [2.875, 11.456, 12.648], [4.951, 3.787, 13.286], [2.071, 8.808, 13.27], [4.976, 13.817, 13.294], [0.821, 3.793, 13.288], [3.704, 8.811, 13.263], [6.6, 13.809, 13.298], [5.781, 2.4, 13.217], [2.894, 7.4, 13.294], [5.784, 12.402, 13.31], [8.712, 8.538, 15.842], [5.801, 10.253, 15.038], [8.709, 13.349, 15.31], [5.814, 14.846, 15.768], [8.666, 17.41, 15.758], [5.784, 19.792, 15.001], [5.809, 6.295, 16.053], [2.937, 6.367, 18.72], [5.829, 8.652, 18.72], [8.722, 10.819, 18.531], [5.837, 12.778, 18.673], [8.717, 15.005, 18.696], [5.823, 17.218, 18.508], [8.715, 19.252, 18.898], [8.722, 8.55, 21.655], [5.834, 10.694, 21.655], [8.722, 12.838, 21.655], [5.834, 14.982, 21.655], [8.722, 17.126, 21.655], [5.834, 19.269, 21.655], [5.834, 6.406, 21.655], [2.946, 6.406, 24.631], [5.834, 8.55, 24.631], [8.722, 10.694, 24.631], [5.834, 12.838, 24.631], [8.722, 14.982, 24.631], [5.834, 17.126, 24.631], [8.722, 19.269, 24.631]]}, "structure_relaxed_by_DFT": {"cell_angstrom": [[5.776, 0.0, 0.0], [2.888, 15.007, 0.0], [0.0, 0.0, 30.131]], "elements": ["B", "B", "B", "B", "B", "B", "B", "B", "B", "Y", "Y", "Y", "B", "B", "B", "B", "B", "B", "B", "B", "B", "B", "B", "B", "B", "B", "B", "B", "B", "B", "Y", "Y", "Y", "B", "B", "B", "B", "B", "B", "B", "B", "B", "B", "B", "B", "B", "B", "B", "B", "B", "B", "Y", "Y", "Y", "B", "B", "B", "B", "B", "B", "B", "B", "B", "B", "B", "B", "B", "B", "B", "B", "B", "B", "Y", "Y", "Y", "B", "B", "B", "B", "B", "B", "B", "B", "B", "Na", "Na", "Na", "Na", "Na", "Na", "Na", "Na", "Na", "Na", "Na", "Na", "Na", "Na", "Na", "Na", "Na", "Na", "Na", "Na", "Na", "Na", "Na", "Na", "Na", "Na", "Na", "Na"], "positions_angstrom": [[3.692, 4.54, 5.501], [6.58, 9.542, 5.501], [3.692, 14.544, 5.501], [2.086, 4.538, 5.502], [4.974, 9.541, 5.502], [7.862, 14.543, 5.502], [5.777, 0.928, 5.5], [2.888, 5.93, 5.5], [5.777, 10.932, 5.5], [2.886, 1.671, 6.113], [5.774, 6.673, 6.113], [2.886, 11.676, 6.113], [4.915, 3.833, 6.274], [2.027, 8.835, 6.274], [4.915, 13.837, 6.274], [0.862, 3.832, 6.275], [3.75, 8.835, 6.275], [6.638, 13.837, 6.275], [5.776, 2.34, 6.273], [2.888, 7.342, 6.273], [5.776, 12.345, 6.273], [0.869, 2.832, 7.724], [3.757, 7.835, 7.724], [6.645, 12.837, 7.724], [4.907, 2.833, 7.724], [2.018, 7.835, 7.724], [4.907, 12.837, 7.724], [5.776, 4.338, 7.724], [2.888, 9.341, 7.724], [5.776, 14.343, 7.724], [5.776, 0.007, 8.303], [2.888, 5.01, 8.303], [5.776, 10.012, 8.303], [2.018, 2.17, 8.683], [4.906, 7.172, 8.683], [7.794, 12.174, 8.683], [3.758, 2.17, 8.683], [6.646, 7.172, 8.683], [3.758, 12.174, 8.683], [2.888, 0.663, 8.683], [5.776, 5.665, 8.683], [2.888, 10.667, 8.683], [3.763, 1.157, 10.106], [6.652, 6.164, 10.102], [3.764, 11.162, 10.098], [2.009, 1.158, 10.102], [4.902, 6.164, 10.102], [7.788, 11.163, 10.097], [2.887, 2.678, 10.107], [5.778, 7.681, 10.104], [2.888, 12.679, 10.112], [5.748, 3.315, 10.499], [2.906, 8.331, 10.514], [5.771, 13.326, 10.511], [4.9, 0.491, 11.072], [2.017, 5.507, 11.065], [4.907, 10.506, 11.056], [0.87, 0.493, 11.069], [3.762, 5.506, 11.065], [6.647, 10.508, 11.057], [2.886, 3.999, 11.067], [5.778, 9.001, 11.061], [2.886, 13.99, 11.087], [3.754, 4.513, 12.509], [6.644, 9.513, 12.503], [3.75, 14.518, 12.53], [2.027, 4.516, 12.51], [4.916, 9.512, 12.507], [7.806, 14.517, 12.536], [5.775, 1.014, 12.498], [2.891, 6.017, 12.5], [5.777, 11.024, 12.498], [2.861, 1.67, 12.64], [5.782, 6.683, 12.64], [2.894, 11.503, 12.613], [4.968, 3.829, 13.335], [2.083, 8.82, 13.315], [4.972, 13.84, 13.349], [0.814, 3.83, 13.337], [3.703, 8.819, 13.318], [6.586, 13.833, 13.353], [5.781, 2.429, 13.262], [2.893, 7.408, 13.324], [5.774, 12.424, 13.321], [8.672, 8.435, 15.934], [5.788, 10.321, 15.129], [8.681, 13.61, 15.284], [5.794, 14.978, 15.898], [8.676, 17.498, 15.887], [5.788, 19.706, 15.086], [5.786, 6.292, 16.284], [2.923, 6.334, 18.709], [5.813, 8.756, 18.693], [8.705, 10.938, 18.374], [5.819, 12.831, 18.632], [8.703, 15.062, 18.65], [5.814, 17.323, 18.485], [8.705, 19.252, 18.967], [8.72, 8.585, 21.643], [5.832, 10.729, 21.643], [8.72, 12.873, 21.643], [5.832, 15.017, 21.643], [8.72, 17.16, 21.643], [5.832, 19.304, 21.643], [5.832, 6.441, 21.643], [2.944, 6.441, 24.62], [5.832, 8.585, 24.62], [8.72, 10.729, 24.62], [5.832, 12.873, 24.62], [8.72, 15.017, 24.62], [5.832, 17.16, 24.62], [8.72, 19.304, 24.62]]}, "work_of_adhesion_is_capped": "The calculated work to part is larger than the metal's own work of cohesion, so the work of adhesion is the latter. The work to part is the interface's, and a margin of under about 0.1 J/m² doesn't settle which would break first.", "run_times": ["search of a film's placings with PET-MAD (112 atoms): 112 s on 16 vCPUs (AMD EPYC).", "r²SCAN+rVV10 relaxation of a slab, 5 runs (28 to 112 atoms): 35 to 221 s each on 16 vCPUs (AMD EPYC)."]}